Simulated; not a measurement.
{"formula": "TbIrSi", "space_group": "Pnma", "property": "surface energy and work function", "of": {"face": "(1 0 0)", "termination": "half a plane of Tb, with Ir at 1.04 Å, Si at 1.35 Å, Si at 2.06 Å, Ir at 2.37 Å, 2 Tb at 3.43 Å and Ir at 4.50 Å beneath it as cut"}, "method": {"name": "r²SCAN on a slab", "program": "our DFT code", "known_error": "In our r²SCAN tests, work functions were 0.2 eV too low on average and up to 0.7 (37 faces of 16 crystals), and five elements' mean surface energies within 21% of measurement; compounds' are untested."}, "notes": ["The surface stress is rough: in our test on one face of a metal, it went from 0.8 to 1.9 N/m with the mesh and the thickness.", "The cut leaves half of one plane on each side, and a face that ends in a whole plane can have very different values.", "The cut breaks 19.2 Tb–Ir (3.01 to 3.33 Å), 19.2 Tb–Si (2.96 to 3.02 Å), 12.8 Tb–Tb (3.46 to 3.58 Å) and 6.4 Ir–Si (2.46 Å) bonds per nm², for the two new faces together.", "The slab is bare and stoichiometric. A learned potential (PET-OMat) chose its cut and starting positions, from which r²SCAN relaxed it. A reconstruction may have been missed, and no other thickness was tried.", "The values leave out spin–orbit coupling.", "The remaining notes are on the crystal's structure and ground state.", "Tb is calculated as trivalent, with its 4f electrons held in the core, so their moment and levels are left out. Its PAW file is pslibrary's, regenerated with an added f projector that was set by agreement with VASP.", "The ground state's values with spin–orbit coupling are our DFT code's without it, plus the changes that VASP finds in r²SCAN, since our DFT code can't add it with our PAW files that hold 4f electrons in the core."], "values": {"surface_energy_J_per_m2": 1.66, "work_function_eV": 2.42, "tensile_surface_stress_averaged_over_directions_N_per_m": 2.4, "outer_atoms_move_out_from_slab_middle_A": {"Tb": -0.19}}, "structure": {"cell": {"a": 6.906, "b": 4.248, "c": 7.348}, "sites": [["Tb", "4c", 0.0031, 0.25, 0.1858], ["Ir", "4c", 0.3459, 0.25, 0.9317], ["Si", "4c", 0.1988, 0.25, 0.6088]], "relaxed_in": "r²SCAN", "starting_structure": "a calculated one from the Materials Project", "slab": {"atoms": 24, "thickness_A": 13.8, "surface_cell": {"a": 4.25, "b": 7.35, "gamma": 90.0}}}, "ground_state": {"method": "r²SCAN", "program": "our DFT code", "energy_above_hull_meV_per_atom": 0, "magnetic_order_without_4f_moments": "none"}, "notes_on_the_results": {"notes": ["Another cut of this face gives 1.83 J/m², as the mean of its two sides."]}, "run_times": {"this_property": ["The learned potential PET-OMat, first guess at the structure, which DFT may not use (12 atoms): 8 s on 4 vCPUs (Intel Xeon).", "The learned potential PET-OMat, screening and relaxations of candidate slabs, 3 runs (at most 112 atoms): from 38 s (1 face) to 3.5 min (14 faces) on 16 vCPUs (AMD EPYC), summing to 4.8 min.", "Our DFT code, r²SCAN relaxation in a fixed cell, 4 runs (cell with vacuum): from 43 s (24 atoms, 45 k-points, 5 steps) to 74 s (24 atoms, 45 k-points, 6 steps) on 16 vCPUs (Intel Xeon), summing to 3.9 min.", "Our DFT code, r²SCAN single point, 7 runs: from 19 s (12 atoms, 1,040 k-points) to 1.9 min (36 atoms, 78 k-points, cell with vacuum) on 16 vCPUs (Intel Xeon), summing to 6.1 min.", "Together these used 3.9 vCPU-hours.", "These runs were for 4 cuts of its faces together."]}}